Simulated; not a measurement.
{"formula": "La2Si2O7", "space_group": "P2_1/c", "property": "band gap", "method": {"name": "HSE06, without phonons or spin–orbit coupling, but for the values that name the coupling", "program": "dft"}, "caution": "The crystal's structure or ground state is in some doubt; see the notes after the results.", "values": {"band_gap_eV": 6.94, "gap_type": "direct", "valence_top_at": "Γ", "conduction_bottom_at": "Γ", "least_direct_gap_eV": 6.94, "band_gap_with_spin_orbit_eV": 6.93}, "structure": {"cell": {"a": 5.444, "b": 8.795, "c": 14.23, "beta": 112.08}, "sites": [["La", "4e", 0.0202, 0.1889, 0.2673], ["La", "4e", 0.346, 0.1097, 0.5891], ["Si", "4e", 0.2944, 0.743, 0.028], ["Si", "4e", 0.4114, 0.5095, 0.6796], ["O", "4e", 0.0754, 0.6529, 0.0599], ["O", "4e", 0.2276, 0.7339, 0.9077], ["O", "4e", 0.2462, 0.5856, 0.7417], ["O", "4e", 0.2738, 0.0351, 0.7538], ["O", "4e", 0.3346, 0.1683, 0.1735], ["O", "4e", 0.3314, 0.5821, 0.5669], ["O", "4e", 0.4294, 0.1445, 0.4209]], "relaxed_in": "r²SCAN", "starting_structure": "a calculated one from the Materials Project"}, "ground_state": {"method": "r²SCAN", "program": "dft", "energy_above_hull_meV_per_atom": 5, "band_gap_eV": 5.54, "magnetic_order": "none"}, "notes_on_the_results": {"notes": ["The gap with spin–orbit coupling is HSE06's, less the 0.01 eV that the coupling takes from the gap in r²SCAN on this structure.", "The remaining notes are on the crystal's structure and ground state.", "The crystal lies 5 meV per atom above another structure of this formula, in space group P4_1."], "on_the_method": {"known_error": "In our tests on 19 crystals other than halides to which it gave over 6 eV, HSE06 missed the measured gap, mostly an edge of absorption, by 0.65 eV on average, and was usually too narrow."}}, "run_times": {"this_property": ["HSE06 single point with band energies (44 atoms, 18 k-points, bands at 2 k-points): 6.9 min on 32 vCPUs (AMD EPYC).", "r²SCAN+SOC single point with band energies (44 atoms, 20 k-points, with a search for the band edges over many further k-points): 70 min on 16 vCPUs (AMD EPYC).", "Together these used 22 vCPU-hours.", "Of these, the runs added for a study of the band edges with spin–orbit coupling (methods run: r²SCAN+SOC) used 19 vCPU-hours.", "A calculation may also rest on runs that weren't added for it."]}}